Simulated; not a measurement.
{"material": "amorphous MgO on InAs", "family": "amorphous insulators on silicon, germanium and other cubic channels", "design": {"channel": "InAs", "host": "Mg", "guest": null, "share": 0.5, "nitrogen": 0}, "what": "one periodic stack of amorphous MgO and InAs(001), with two interfaces", "formula": "In48Mg98As40O110", "method": "A stack is periodic, with two abrupt interfaces on InAs(001), and has no native oxide, interlayer, hydrogen or fixed charge. Both of the channel's faces end in In. The insulator has just enough extra anions to take the electrons of the faces' cut bonds. The insulator was melted and quenched between the faces by the learned potential PET-MAD, with every mass set to 25 u, under restraints that keep the channel whole, its back bonds free of anions, the anions apart and the film unpolarised. Then r²SCAN relaxed it for up to about eight steps at one k-point, with the channel's inner planes held, and lined up the two sides by the potentials at their atoms. The insulator's edges are medians over 6 cells of the glass alone, which PET-MAD quenched and r²SCAN relaxed. They are from PBE0 with 1/ε∞ of exact exchange, in one snapshot of PET-MAD's zero-point and 300 K vibrations. The channel's edges are HSE06's at r²SCAN's lattice, with the valence edge raised as spin–orbit coupling raises r²SCAN's. The code is our DFT code, but for the channel's lattice and spin–orbit shift and the glass's ε∞, which are VASP's.", "check_against_measurements": {"summary": "This method failed its check, against internal photoemission from one group on 12 channels and photoemission from seven groups on silicon. Between channels, a change in the insulator's conduction edge over the channel's valence edge was 0.68 eV off (root mean square), where 0.5 was allowed and predicting no change gives 0.70. A change of insulator was 0.69 eV off for electrons, against 0.64, and 0.87 for holes, against 0.92. Without silica, both were about twice as far off as predicting no change. Against internal photoemission, the conduction edges of insulators other than silica lay 0.5 eV too low on silicon, on average, and 0.5 eV too high on germanium. Barriers for holes were 0.7 eV too high on average, and Al₂O₃'s and HfO₂'s on silicon 0.9 to 2.3 eV too high. Nine of the alloy channels weren't compared, SiGe among them. The channel's gap, which the barrier for electrons subtracts, is unchecked, as are the density, the permittivity and the bonds.", "properties": {}}, "caveats": ["The potential feels no long-range field, and it sets where the ions near the interface end up, and so the interface's dipole. Melting eight pairs again in r²SCAN moved their mean barriers by up to 0.7 eV, and the standard errors leave that out.", "A stack has a gap if r²SCAN gives it over 0.3 eV at its one k-point. The others are averaged in, and the mean is unsound if they are the majority.", "By our own rule, a cell is partly crystallised if its cations' strongest Bragg peak is over half a perfect crystal's. Glassy ones have 0.15 to 0.4 of it, and some lie between.", "The hybrid's gaps of these glasses can miss those of real films by about 2 eV either way. Silica's is 9.9 eV against a measured 8.9 (Afanas'ev and Stesmans, 2000)."], "this_stack": {"electron_barrier_ev": 3.017, "hole_barrier_ev": 2.407, "r2scan_gap_at_one_k_point_ev": 1.156}, "mean_of_all_stacks": {"electron_barrier_ev": 2.989, "hole_barrier_ev": 2.435, "percent_with_a_gap": 100.0}, "partly_crystallised": false, "strongest_bragg_peak_of_the_cations": 0.159, "mean_atom_of_the_channel_faces": {"bonds_to_insulator_anions": 2.312, "bonds_to_insulator_cations": 0.812, "bonds_along_the_face": 0.0, "share_with_under_four_bonds": 0.0}, "largest_force_left_ev_angstrom": 0.078, "quench_ps": 14.7, "structure_from_learned_potential": {"lattice_angstrom": [[12.219, 0.0, 0.0], [0.0, 12.219, 0.0], [0.0, 0.0, 33.118]], "sites_fractional": [["In", 0.989, 0.0102, 0.448], ["In", 0.1922, 0.2218, 0.4635], ["In", 0.0419, 0.5491, 0.4593], ["In", 0.2683, 0.7913, 0.473], ["In", 0.5212, 0.0142, 0.4563], ["In", 0.7287, 0.2423, 0.4622], ["In", 0.5437, 0.5694, 0.4599], ["In", 0.7922, 0.7559, 0.4634], ["As", 0.1293, 0.3848, 0.416], ["As", 0.3674, 0.1354, 0.4201], ["As", 0.1401, 0.8883, 0.4148], ["As", 0.3781, 0.652, 0.4192], ["As", 0.6215, 0.3908, 0.4195], ["As", 0.8648, 0.1461, 0.4109], ["As", 0.6453, 0.8757, 0.4166], ["As", 0.889, 0.6279, 0.4127], ["In", 0.0067, 0.2624, 0.3674], ["In", 0.2597, 0.0094, 0.368], ["In", 0.0125, 0.7611, 0.3684], ["In", 0.2635, 0.5105, 0.3702], ["In", 0.4991, 0.2577, 0.3711], ["In", 0.7515, 0.0027, 0.3673], ["In", 0.5087, 0.7606, 0.3694], ["In", 0.7535, 0.5004, 0.3691], ["As", 0.125, 0.125, 0.3228], ["As", 0.375, 0.375, 0.3228], ["As", 0.125, 0.625, 0.3228], ["As", 0.375, 0.875, 0.3228], ["As", 0.625, 0.125, 0.3228], ["As", 0.875, 0.375, 0.3228], ["As", 0.625, 0.625, 0.3228], ["As", 0.875, 0.875, 0.3228], ["In", 0.0, 0.0, 0.2767], ["In", 0.25, 0.25, 0.2767], ["In", 0.0, 0.5, 0.2767], ["In", 0.25, 0.75, 0.2767], ["In", 0.5, 0.0, 0.2767], ["In", 0.75, 0.25, 0.2767], ["In", 0.5, 0.5, 0.2767], ["In", 0.75, 0.75, 0.2767], ["As", 0.125, 0.375, 0.2306], ["As", 0.375, 0.125, 0.2306], ["As", 0.125, 0.875, 0.2306], ["As", 0.375, 0.625, 0.2306], ["As", 0.625, 0.375, 0.2306], ["As", 0.875, 0.125, 0.2306], ["As", 0.625, 0.875, 0.2306], ["As", 0.875, 0.625, 0.2306], ["In", 0.0, 0.25, 0.1845], ["In", 0.25, 0.0, 0.1845], ["In", 0.0, 0.75, 0.1845], ["In", 0.25, 0.5, 0.1845], ["In", 0.5, 0.25, 0.1845], ["In", 0.75, 0.0, 0.1845], ["In", 0.5, 0.75, 0.1845], ["In", 0.75, 0.5, 0.1845], ["As", 0.125, 0.125, 0.1384], ["As", 0.375, 0.375, 0.1384], ["As", 0.125, 0.625, 0.1384], ["As", 0.375, 0.875, 0.1384], ["As", 0.625, 0.125, 0.1384], ["As", 0.875, 0.375, 0.1384], ["As", 0.625, 0.625, 0.1384], ["As", 0.875, 0.875, 0.1384], ["In", 0.9942, 0.004, 0.0902], ["In", 0.2499, 0.2482, 0.0926], ["In", 0.0069, 0.4946, 0.0942], ["In", 0.2505, 0.7489, 0.0919], ["In", 0.5006, 0.0045, 0.0915], ["In", 0.7495, 0.245, 0.0913], ["In", 0.5013, 0.5003, 0.0929], ["In", 0.7529, 0.7499, 0.0927], ["As", 0.1423, 0.3857, 0.0464], ["As", 0.3692, 0.1226, 0.0446], ["As", 0.116, 0.8669, 0.045], ["As", 0.3878, 0.6312, 0.0455], ["As", 0.6124, 0.3644, 0.0453], ["As", 0.8675, 0.1248, 0.0397], ["As", 0.6513, 0.8949, 0.0435], ["As", 0.871, 0.6113, 0.0502], ["In", 0.9875, 0.2828, 0.0084], ["In", 0.2548, 0.977, 0.0015], ["In", 0.026, 0.6968, 0.0071], ["In", 0.2811, 0.4976, 0.9936], ["In", 0.4751, 0.263, 0.9943], ["In", 0.7683, 0.9879, 0.9798], ["In", 0.5017, 0.7869, 0.0078], ["In", 0.7567, 0.4748, 0.0046], ["O", 0.2205, 0.2869, 0.7369], ["Mg", 0.2, 0.0487, 0.6192], ["O", 0.0123, 0.3402, 0.8732], ["Mg", 0.3239, 0.2479, 0.5824], ["O", 0.5676, 0.8997, 0.7289], ["O", 0.2736, 0.5021, 0.5514], ["Mg", 0.2438, 0.9264, 0.9009], ["O", 0.9711, 0.6872, 0.9467], ["O", 0.5169, 0.5916, 0.8022], ["O", 0.057, 0.6076, 0.832], ["O", 0.4478, 0.5056, 0.6134], ["O", 0.7766, 0.7629, 0.6956], ["O", 0.1846, 0.9167, 0.8469], ["O", 0.1111, 0.1928, 0.8008], ["Mg", 0.4486, 0.2622, 0.7616], ["O", 0.0147, 0.8662, 0.7145], ["O", 0.0407, 0.2436, 0.9499], ["Mg", 0.5266, 0.5428, 0.7455], ["O", 0.7537, 0.0541, 0.744], ["Mg", 0.3009, 0.3183, 0.8427], ["O", 0.3071, 0.692, 0.6287], ["Mg", 0.0328, 0.8092, 0.5167], ["Mg", 0.6649, 0.0627, 0.5434], ["O", 0.1073, 0.526, 0.6246], ["O", 0.1652, 0.0872, 0.6749], ["Mg", 0.0194, 0.0099, 0.688], ["Mg", 0.3478, 0.7315, 0.9437], ["O", 0.7937, 0.3206, 0.7216], ["Mg", 0.7768, 0.6855, 0.7631], ["O", 0.1317, 0.6662, 0.6918], ["Mg", 0.6282, 0.8429, 0.6035], ["Mg", 0.9613, 0.7116, 0.6957], ["Mg", 0.6381, 0.81, 0.9148], ["Mg", 0.7283, 0.4097, 0.7774], ["O", 0.3977, 0.1269, 0.7322], ["Mg", 0.0677, 0.2603, 0.6093], ["Mg", 0.8323, 0.6157, 0.9242], ["O", 0.3237, 0.6902, 0.8529], ["O", 0.2034, 0.0128, 0.7579], ["O", 0.9372, 0.6651, 0.7539], ["O", 0.3852, 0.5595, 0.9406], ["O", 0.6616, 0.357, 0.5823], ["Mg", 0.8148, 0.8088, 0.8493], ["O", 0.2043, 0.4164, 0.8136], ["O", 0.9782, 0.8151, 0.8646], ["Mg", 0.472, 0.6637, 0.6259], ["Mg", 0.8356, 0.1874, 0.7559], ["O", 0.3964, 0.8942, 0.5764], ["O", 0.4892, 0.488, 0.5119], ["Mg", 0.1333, 0.6817, 0.6308], ["Mg", 0.3435, 0.851, 0.643], ["Mg", 0.8947, 0.2517, 0.681], ["Mg", 0.1212, 0.6082, 0.7729], ["O", 0.0795, 0.4684, 0.7404], ["O", 0.7828, 0.2527, 0.9], ["Mg", 0.4204, 0.8223, 0.8524], ["O", 0.7857, 0.9743, 0.8546], ["Mg", 0.2978, 0.1776, 0.9351], ["Mg", 0.439, 0.0362, 0.5987], ["Mg", 0.9263, 0.8276, 0.9207], ["O", 0.4553, 0.2927, 0.5509], ["O", 0.188, 0.8872, 0.62], ["Mg", 0.1223, 0.4971, 0.6838], ["Mg", 0.0353, 0.081, 0.9378], ["O", 0.5858, 0.1051, 0.594], ["Mg", 0.4174, 0.5863, 0.5537], ["Mg", 0.4355, 0.1563, 0.6765], ["O", 0.5205, 0.7416, 0.9462], ["O", 0.6581, 0.5906, 0.6509], ["O", 0.3031, 0.0932, 0.5744], ["Mg", 0.7351, 0.9046, 0.7224], ["O", 0.777, 0.6659, 0.8236], ["Mg", 0.1443, 0.3945, 0.5486], ["O", 0.5416, 0.6952, 0.5695], ["Mg", 0.3129, 0.5548, 0.8824], ["O", 0.9786, 0.1523, 0.7218], ["O", 0.3272, 0.7146, 0.5283], ["Mg", 0.6196, 0.2164, 0.9159], ["Mg", 0.0902, 0.2035, 0.8577], ["O", 0.7055, 0.5547, 0.954], ["O", 0.8826, 0.5284, 0.6788], ["O", 0.4766, 0.6617, 0.7092], ["O", 0.666, 0.8978, 0.5457], ["Mg", 0.9069, 0.3405, 0.9219], ["Mg", 0.3613, 0.3908, 0.52], ["O", 0.1866, 0.9081, 0.5217], ["O", 0.8671, 0.5377, 0.5893], ["O", 0.7661, 0.7559, 0.6001], ["Mg", 0.6055, 0.4702, 0.6194], ["O", 0.7834, 0.7619, 0.9071], ["Mg", 0.7252, 0.4787, 0.6905], ["O", 0.5908, 0.5581, 0.8831], ["O", 0.6242, 0.1252, 0.49], ["O", 0.0688, 0.1113, 0.5906], ["O", 0.694, 0.5411, 0.744], ["Mg", 0.5402, 0.2596, 0.6005], ["O", 0.9336, 0.9668, 0.6422], ["O", 0.2276, 0.2437, 0.8886], ["O", 0.3818, 0.8857, 0.9739], ["O", 0.9041, 0.8936, 0.4806], ["O", 0.3969, 0.0104, 0.6551], ["Mg", 0.4251, 0.401, 0.9228], ["Mg", 0.0268, 0.9579, 0.8475], ["O", 0.8477, 0.4849, 0.8868], ["O", 0.6553, 0.6691, 0.4894], ["O", 0.8092, 0.3229, 0.5113], ["Mg", 0.1322, 0.7524, 0.8477], ["Mg", 0.6969, 0.7087, 0.5465], ["Mg", 0.9301, 0.6833, 0.5768], ["Mg", 0.2663, 0.4795, 0.6157], ["O", 0.3286, 0.3367, 0.9653], ["Mg", 0.3687, 0.6573, 0.7979], ["O", 0.6389, 0.9681, 0.9337], ["O", 0.4076, 0.8245, 0.7911], ["Mg", 0.6938, 0.0959, 0.6409], ["O", 0.8206, 0.1141, 0.5524], ["Mg", 0.8505, 0.3449, 0.8441], ["Mg", 0.8978, 0.5696, 0.8323], ["Mg", 0.1232, 0.2306, 0.6961], ["O", 0.043, 0.4971, 0.5197], ["O", 0.9602, 0.7354, 0.6351], ["O", 0.3048, 0.8474, 0.7033], ["O", 0.8577, 0.7305, 0.5253], ["O", 0.1702, 0.5011, 0.9052], ["Mg", 0.8267, 0.8493, 0.6451], ["Mg", 0.1604, 0.8035, 0.7207], ["Mg", 0.3252, 0.9854, 0.5319], ["Mg", 0.1199, 0.6414, 0.9295], ["Mg", 0.9238, 0.5015, 0.7402], ["O", 0.5915, 0.1244, 0.6858], ["O", 0.5674, 0.0217, 0.8062], ["Mg", 0.5843, 0.0748, 0.7484], ["Mg", 0.4751, 0.9911, 0.9374], ["O", 0.2021, 0.3321, 0.5988], ["O", 0.2022, 0.0417, 0.9448], ["O", 0.8821, 0.3889, 0.9779], ["O", 0.1427, 0.7749, 0.781], ["O", 0.8169, 0.1933, 0.8156], ["Mg", 0.7949, 0.2666, 0.581], ["Mg", 0.8067, 0.631, 0.6367], ["O", 0.8222, 0.1893, 0.6333], ["O", 0.2104, 0.7713, 0.9166], ["Mg", 0.2475, 0.8071, 0.5714], ["Mg", 0.2844, 0.4389, 0.7403], ["Mg", 0.09, 0.0291, 0.5409], ["Mg", 0.5534, 0.5876, 0.9382], ["Mg", 0.3069, 0.6359, 0.6942], ["O", 0.2828, 0.5981, 0.7544], ["Mg", 0.8454, 0.119, 0.8698], ["O", 0.0254, 0.3258, 0.6614], ["O", 0.4131, 0.2637, 0.636], ["O", 0.5722, 0.3576, 0.9364], ["Mg", 0.9144, 0.0699, 0.5994], ["O", 0.0549, 0.1292, 0.4935], ["Mg", 0.6443, 0.2665, 0.7069], ["Mg", 0.4485, 0.0898, 0.8409], ["Mg", 0.6266, 0.6603, 0.8407], ["Mg", 0.4335, 0.4047, 0.6701], ["Mg", 0.4349, 0.8062, 0.7318], ["Mg", 0.0552, 0.0731, 0.7687], ["Mg", 0.9863, 0.8203, 0.771], ["O", 0.959, 0.3185, 0.5703], ["Mg", 0.4743, 0.8099, 0.5348], ["O", 0.0955, 0.7239, 0.5689], ["O", 0.7449, 0.8433, 0.7792], ["O", 0.882, 0.4384, 0.7953], ["Mg", 0.931, 0.2103, 0.5233], ["Mg", 0.6186, 0.716, 0.6848], ["O", 0.2354, 0.2975, 0.5149], ["O", 0.4176, 0.9127, 0.4914], ["O", 0.3744, 0.2064, 0.8113], ["Mg", 0.6521, 0.2174, 0.8217], ["O", 0.1191, 0.6914, 0.4835], ["Mg", 0.8025, 0.9925, 0.796], ["O", 0.4032, 0.9644, 0.8833], ["Mg", 0.6924, 0.4395, 0.8996], ["Mg", 0.5305, 0.4664, 0.8399], ["O", 0.5811, 0.1446, 0.868], ["O", 0.9738, 0.9244, 0.559], ["Mg", 0.261, 0.1595, 0.7718], ["Mg", 0.8997, 0.4477, 0.5412], ["Mg", 0.2881, 0.0136, 0.7067], ["Mg", 0.0994, 0.4689, 0.8527], ["O", 0.5184, 0.8074, 0.6474], ["O", 0.285, 0.4768, 0.6785], ["Mg", 0.9629, 0.4625, 0.6294], ["Mg", 0.6311, 0.9899, 0.8633], ["Mg", 0.1718, 0.6165, 0.5335], ["Mg", 0.109, 0.3407, 0.7762], ["Mg", 0.2468, 0.894, 0.7934], ["O", 0.444, 0.4043, 0.735], ["O", 0.1676, 0.6213, 0.9853], ["O", 0.0018, 0.0872, 0.8804], ["O", 0.6031, 0.3798, 0.669], ["O", 0.4593, 0.1496, 0.9461], ["O", 0.6678, 0.3788, 0.8334], ["O", 0.6934, 0.9408, 0.6488], ["Mg", 0.5813, 0.8702, 0.7911], ["Mg", 0.137, 0.3468, 0.9192], ["O", 0.9615, 0.9673, 0.794], ["Mg", 0.032, 0.8705, 0.6105], ["O", 0.9176, 0.9665, 0.9522], ["Mg", 0.5839, 0.3712, 0.532], ["Mg", 0.5455, 0.9534, 0.6736], ["O", 0.5861, 0.8184, 0.8551], ["O", 0.3974, 0.4238, 0.8668], ["Mg", 0.8311, 0.898, 0.5359], ["O", 0.6071, 0.24, 0.7645]]}, "structure_after_r2scan": {"lattice_angstrom": [[12.219, 0.0, 0.0], [0.0, 12.219, 0.0], [0.0, 0.0, 33.118]], "sites_fractional": [["In", 0.9788, 0.9982, 0.4492], ["In", 0.182, 0.2101, 0.4627], ["In", 0.0343, 0.5385, 0.4592], ["In", 0.2608, 0.7829, 0.474], ["In", 0.5153, 0.0109, 0.4589], ["In", 0.7304, 0.2346, 0.4621], ["In", 0.5344, 0.553, 0.4606], ["In", 0.783, 0.743, 0.4638], ["As", 0.1257, 0.3781, 0.4154], ["As", 0.3632, 0.1303, 0.4207], ["As", 0.1347, 0.8823, 0.4154], ["As", 0.3734, 0.645, 0.4196], ["As", 0.6196, 0.3818, 0.4189], ["As", 0.8613, 0.1365, 0.4101], ["As", 0.6379, 0.8718, 0.4182], ["As", 0.8839, 0.6211, 0.412], ["In", 0.0021, 0.2574, 0.368], ["In", 0.2555, 0.0046, 0.3688], ["In", 0.0079, 0.7564, 0.3693], ["In", 0.2602, 0.5063, 0.3711], ["In", 0.4945, 0.2525, 0.3718], ["In", 0.7448, 0.9955, 0.3678], ["In", 0.5038, 0.7561, 0.3708], ["In", 0.749, 0.4955, 0.3694], ["As", 0.125, 0.125, 0.3228], ["As", 0.375, 0.375, 0.3228], ["As", 0.125, 0.625, 0.3228], ["As", 0.375, 0.875, 0.3228], ["As", 0.625, 0.125, 0.3228], ["As", 0.875, 0.375, 0.3228], ["As", 0.625, 0.625, 0.3228], ["As", 0.875, 0.875, 0.3228], ["In", 0.0, 0.0, 0.2767], ["In", 0.25, 0.25, 0.2767], ["In", 0.0, 0.5, 0.2767], ["In", 0.25, 0.75, 0.2767], ["In", 0.5, 0.0, 0.2767], ["In", 0.75, 0.25, 0.2767], ["In", 0.5, 0.5, 0.2767], ["In", 0.75, 0.75, 0.2767], ["As", 0.125, 0.375, 0.2306], ["As", 0.375, 0.125, 0.2306], ["As", 0.125, 0.875, 0.2306], ["As", 0.375, 0.625, 0.2306], ["As", 0.625, 0.375, 0.2306], ["As", 0.875, 0.125, 0.2306], ["As", 0.625, 0.875, 0.2306], ["As", 0.875, 0.625, 0.2306], ["In", 0.0, 0.25, 0.1845], ["In", 0.25, 0.0, 0.1845], ["In", 0.0, 0.75, 0.1845], ["In", 0.25, 0.5, 0.1845], ["In", 0.5, 0.25, 0.1845], ["In", 0.75, 0.0, 0.1845], ["In", 0.5, 0.75, 0.1845], ["In", 0.75, 0.5, 0.1845], ["As", 0.125, 0.125, 0.1384], ["As", 0.375, 0.375, 0.1384], ["As", 0.125, 0.625, 0.1384], ["As", 0.375, 0.875, 0.1384], ["As", 0.625, 0.125, 0.1384], ["As", 0.875, 0.375, 0.1384], ["As", 0.625, 0.625, 0.1384], ["As", 0.875, 0.875, 0.1384], ["In", 0.9947, 0.0014, 0.0901], ["In", 0.2514, 0.2468, 0.0921], ["In", 0.0058, 0.4949, 0.0935], ["In", 0.2536, 0.7443, 0.0915], ["In", 0.5017, 0.0022, 0.0911], ["In", 0.7513, 0.2419, 0.0907], ["In", 0.5038, 0.497, 0.0924], ["In", 0.7537, 0.7484, 0.0919], ["As", 0.1372, 0.38, 0.0455], ["As", 0.3669, 0.1162, 0.0445], ["As", 0.1136, 0.8588, 0.0458], ["As", 0.3821, 0.6184, 0.0448], ["As", 0.6087, 0.3542, 0.0456], ["As", 0.8614, 0.1124, 0.0397], ["As", 0.6459, 0.8883, 0.0427], ["As", 0.8696, 0.6083, 0.0485], ["In", 0.9826, 0.2692, 0.0092], ["In", 0.2515, 0.9681, 0.0022], ["In", 0.0301, 0.6894, 0.0055], ["In", 0.2737, 0.4819, 0.9912], ["In", 0.4745, 0.2489, 0.9922], ["In", 0.7609, 0.9693, 0.9777], ["In", 0.4959, 0.7745, 0.008], ["In", 0.7545, 0.4637, 0.0053], ["O", 0.2159, 0.266, 0.7374], ["Mg", 0.1894, 0.0303, 0.6196], ["O", 0.0033, 0.3182, 0.8747], ["Mg", 0.3176, 0.2288, 0.587], ["O", 0.563, 0.875, 0.7287], ["O", 0.2643, 0.4914, 0.5514], ["Mg", 0.2359, 0.91, 0.9002], ["O", 0.9653, 0.6678, 0.9472], ["O", 0.5093, 0.5688, 0.8027], ["O", 0.0484, 0.5871, 0.8342], ["O", 0.4423, 0.4865, 0.6125], ["O", 0.7698, 0.7447, 0.6935], ["O", 0.1774, 0.8982, 0.8463], ["O", 0.1041, 0.171, 0.8008], ["Mg", 0.4416, 0.2415, 0.7618], ["O", 0.005, 0.8463, 0.7152], ["O", 0.0329, 0.2241, 0.9516], ["Mg", 0.5192, 0.5221, 0.7457], ["O", 0.7472, 0.0306, 0.7452], ["Mg", 0.2921, 0.2979, 0.8433], ["O", 0.2986, 0.6744, 0.6246], ["Mg", 0.0245, 0.7943, 0.5166], ["Mg", 0.6591, 0.0538, 0.5445], ["O", 0.0972, 0.5082, 0.6232], ["O", 0.1571, 0.0663, 0.6753], ["Mg", 0.0098, 0.9898, 0.6883], ["Mg", 0.3221, 0.7116, 0.9499], ["O", 0.7854, 0.3005, 0.7222], ["Mg", 0.7676, 0.6605, 0.7658], ["O", 0.1237, 0.6463, 0.6914], ["Mg", 0.6198, 0.8233, 0.602], ["Mg", 0.9506, 0.6934, 0.6959], ["Mg", 0.6296, 0.7922, 0.9153], ["Mg", 0.7199, 0.3863, 0.7773], ["O", 0.3914, 0.1034, 0.7337], ["Mg", 0.0635, 0.2456, 0.6099], ["Mg", 0.8242, 0.5964, 0.9246], ["O", 0.3121, 0.6685, 0.852], ["O", 0.1959, 0.9899, 0.7578], ["O", 0.9264, 0.6439, 0.7542], ["O", 0.3781, 0.541, 0.9411], ["O", 0.6544, 0.3406, 0.5789], ["Mg", 0.8057, 0.7881, 0.85], ["O", 0.1922, 0.3954, 0.8161], ["O", 0.9697, 0.795, 0.8648], ["Mg", 0.4646, 0.6442, 0.6255], ["Mg", 0.8279, 0.1653, 0.7562], ["O", 0.3926, 0.8779, 0.5767], ["O", 0.4792, 0.4675, 0.5111], ["Mg", 0.123, 0.6635, 0.6307], ["Mg", 0.338, 0.8317, 0.643], ["Mg", 0.8889, 0.2353, 0.6818], ["Mg", 0.1163, 0.5834, 0.7748], ["O", 0.0721, 0.4473, 0.7406], ["O", 0.7752, 0.2286, 0.9022], ["Mg", 0.4104, 0.8001, 0.8533], ["O", 0.7766, 0.954, 0.8556], ["Mg", 0.2934, 0.1597, 0.9353], ["Mg", 0.4332, 0.0199, 0.6003], ["Mg", 0.9195, 0.8086, 0.9207], ["O", 0.441, 0.2747, 0.5532], ["O", 0.1807, 0.87, 0.6193], ["Mg", 0.1122, 0.4761, 0.683], ["Mg", 0.0296, 0.0628, 0.9385], ["O", 0.5783, 0.0944, 0.5947], ["Mg", 0.4097, 0.573, 0.5526], ["Mg", 0.4293, 0.1345, 0.6784], ["O", 0.5122, 0.7267, 0.9476], ["O", 0.6506, 0.5735, 0.6504], ["O", 0.2953, 0.0759, 0.5763], ["Mg", 0.7306, 0.8802, 0.7247], ["O", 0.7669, 0.6429, 0.826], ["Mg", 0.1328, 0.3846, 0.5499], ["O", 0.5363, 0.678, 0.5686], ["Mg", 0.3043, 0.5348, 0.8825], ["O", 0.9709, 0.1324, 0.7222], ["O", 0.3225, 0.7019, 0.5266], ["Mg", 0.6138, 0.1924, 0.9163], ["Mg", 0.0821, 0.1831, 0.8576], ["O", 0.6966, 0.5353, 0.9542], ["O", 0.8746, 0.5077, 0.6779], ["O", 0.4687, 0.6409, 0.7097], ["O", 0.6537, 0.8881, 0.5441], ["Mg", 0.898, 0.3208, 0.9229], ["Mg", 0.3474, 0.3746, 0.523], ["O", 0.1797, 0.8939, 0.521], ["O", 0.8537, 0.5225, 0.5881], ["O", 0.7608, 0.7411, 0.5975], ["Mg", 0.6018, 0.4555, 0.6168], ["O", 0.7754, 0.7437, 0.9088], ["Mg", 0.7176, 0.4595, 0.6895], ["O", 0.5788, 0.5351, 0.8844], ["O", 0.6173, 0.1261, 0.4915], ["O", 0.0603, 0.0977, 0.5898], ["O", 0.686, 0.5192, 0.7437], ["Mg", 0.5337, 0.248, 0.6035], ["O", 0.9277, 0.9493, 0.6414], ["O", 0.2194, 0.2221, 0.8892], ["O", 0.3717, 0.8685, 0.9755], ["O", 0.8931, 0.8797, 0.4804], ["O", 0.3918, 0.989, 0.6564], ["Mg", 0.4202, 0.384, 0.9228], ["Mg", 0.0201, 0.9374, 0.8479], ["O", 0.8389, 0.4636, 0.8882], ["O", 0.6478, 0.653, 0.4886], ["O", 0.8204, 0.3126, 0.5068], ["Mg", 0.1267, 0.733, 0.8481], ["Mg", 0.6919, 0.677, 0.5468], ["Mg", 0.9227, 0.6655, 0.5762], ["Mg", 0.2595, 0.4672, 0.6151], ["O", 0.3233, 0.3188, 0.9653], ["Mg", 0.3614, 0.6353, 0.7978], ["O", 0.6306, 0.9503, 0.9337], ["O", 0.4007, 0.802, 0.7912], ["Mg", 0.6859, 0.0792, 0.6413], ["O", 0.8142, 0.1074, 0.5531], ["Mg", 0.8415, 0.3245, 0.8445], ["Mg", 0.889, 0.5479, 0.8333], ["Mg", 0.1157, 0.2093, 0.6973], ["O", 0.0342, 0.4881, 0.5194], ["O", 0.9519, 0.7172, 0.6347], ["O", 0.2965, 0.8217, 0.7031], ["O", 0.8504, 0.711, 0.5239], ["O", 0.1622, 0.4798, 0.9077], ["Mg", 0.8182, 0.8343, 0.6442], ["Mg", 0.1503, 0.7828, 0.7209], ["Mg", 0.3179, 0.9694, 0.5339], ["Mg", 0.1106, 0.6242, 0.9273], ["Mg", 0.9162, 0.4808, 0.7405], ["O", 0.5855, 0.1037, 0.687], ["O", 0.5586, 0.9997, 0.8062], ["Mg", 0.5784, 0.054, 0.7487], ["Mg", 0.4664, 0.9702, 0.9374], ["O", 0.1966, 0.3181, 0.598], ["O", 0.1969, 0.0251, 0.9452], ["O", 0.8791, 0.3765, 0.9787], ["O", 0.1349, 0.7517, 0.7812], ["O", 0.8095, 0.1727, 0.8163], ["Mg", 0.7889, 0.2531, 0.5837], ["Mg", 0.7994, 0.6168, 0.637], ["O", 0.8154, 0.1726, 0.6345], ["O", 0.1988, 0.7558, 0.915], ["Mg", 0.2448, 0.7855, 0.5729], ["Mg", 0.2801, 0.4168, 0.7376], ["Mg", 0.0816, 0.0133, 0.5407], ["Mg", 0.5444, 0.5737, 0.939], ["Mg", 0.297, 0.6178, 0.6958], ["O", 0.276, 0.5728, 0.7549], ["Mg", 0.8384, 0.0982, 0.8705], ["O", 0.0209, 0.3079, 0.6623], ["O", 0.4049, 0.243, 0.6386], ["O", 0.5639, 0.3323, 0.9385], ["Mg", 0.9065, 0.0544, 0.5997], ["O", 0.0473, 0.1146, 0.4933], ["Mg", 0.6356, 0.2485, 0.7067], ["Mg", 0.4402, 0.0694, 0.8406], ["Mg", 0.6158, 0.6383, 0.8421], ["Mg", 0.4279, 0.3868, 0.6688], ["Mg", 0.428, 0.7857, 0.7319], ["Mg", 0.0478, 0.0509, 0.7691], ["Mg", 0.9783, 0.798, 0.7718], ["O", 0.9529, 0.3099, 0.5724], ["Mg", 0.4745, 0.7997, 0.5345], ["O", 0.0866, 0.7099, 0.568], ["O", 0.7374, 0.8196, 0.7809], ["O", 0.8721, 0.4188, 0.7959], ["Mg", 0.9292, 0.1992, 0.5251], ["Mg", 0.6103, 0.6974, 0.6851], ["O", 0.2178, 0.2917, 0.5126], ["O", 0.4127, 0.9056, 0.4919], ["O", 0.3673, 0.1879, 0.8116], ["Mg", 0.6444, 0.1966, 0.8221], ["O", 0.1125, 0.6805, 0.4822], ["Mg", 0.7957, 0.9706, 0.7972], ["O", 0.3958, 0.9441, 0.8834], ["Mg", 0.6836, 0.4196, 0.901], ["Mg", 0.5223, 0.4434, 0.8401], ["O", 0.5722, 0.1242, 0.8682], ["O", 0.9642, 0.9089, 0.5582], ["Mg", 0.2545, 0.1369, 0.7721], ["Mg", 0.8916, 0.434, 0.5401], ["Mg", 0.2805, 0.991, 0.7068], ["Mg", 0.0887, 0.4476, 0.8547], ["O", 0.5112, 0.7865, 0.6472], ["O", 0.278, 0.4603, 0.6775], ["Mg", 0.9528, 0.4441, 0.6276], ["Mg", 0.6218, 0.9697, 0.8632], ["Mg", 0.1635, 0.604, 0.5325], ["Mg", 0.1045, 0.3201, 0.7766], ["Mg", 0.2396, 0.8715, 0.7933], ["O", 0.4409, 0.3818, 0.7328], ["O", 0.1785, 0.6239, 0.9822], ["O", 0.9951, 0.0664, 0.8811], ["O", 0.6005, 0.3557, 0.6647], ["O", 0.4525, 0.1277, 0.9471], ["O", 0.6605, 0.3572, 0.8345], ["O", 0.6844, 0.9237, 0.6452], ["Mg", 0.5729, 0.8482, 0.7917], ["Mg", 0.1287, 0.3241, 0.9199], ["O", 0.9541, 0.9457, 0.7947], ["Mg", 0.0245, 0.852, 0.6094], ["O", 0.9128, 0.9467, 0.953], ["Mg", 0.5675, 0.343, 0.5305], ["Mg", 0.5419, 0.9317, 0.6735], ["O", 0.5768, 0.7969, 0.8561], ["O", 0.3889, 0.4031, 0.8673], ["Mg", 0.819, 0.8748, 0.5376], ["O", 0.6006, 0.2206, 0.7649]]}, "definitions": "The barrier for holes is the channel's valence edge less the insulator's, and that for electrons is the insulator's conduction edge less the channel's. By our own rule, the glass's valence edge passes over one filled level for every 20 anions, which in oxides usually puts it 0.2 to 0.7 eV under the highest, and with nitrogen can put it further. Its conduction edge passes over up to as many empty levels that are spread over fewer than ten atoms.", "run_times": ["r²SCAN and HSE06 on the channel's crystal in our DFT code (8 atoms): 52 s on 16 vCPUs (AMD EPYC).", "melt, quench and vibrations of the glass with PET-MAD, 6 runs (132 atoms): 2,167 to 2,276 s each on 4 vCPUs (AMD EPYC).", "r²SCAN relaxation of the glass in our DFT code, 6 runs (132 atoms): 111 to 925 s each on 16 vCPUs (AMD EPYC, Intel Xeon).", "levels of the glass in our DFT code, once with HSE06 and twice with dielectric-dependent PBE0, 6 runs (132 atoms): 323 to 548 s each on 16 vCPUs (AMD EPYC).", "melt and quench of the insulator on the channel with PET-MAD, 10 runs (296 atoms): 781 to 3,601 s each on 16 vCPUs (AMD EPYC, Intel Xeon).", "r²SCAN relaxation of the stack in our DFT code, 10 runs (296 atoms): 312 to 749 s each on 16 vCPUs (AMD EPYC, Intel Xeon)."]}